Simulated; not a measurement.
{"formula": "SrYSi4N7", "space_group": "P6_3mc", "property": "Raman spectrum", "method": {"name": "harmonic modes at Γ, from force constants, Born charges and Raman tensors by perturbation theory in r²SCAN, with Placzek's formula for a powder's areas at 532 nm and 300 K, off resonance", "program": "The DFT code, with our own scripts for the modes, their symmetries and their areas", "known_error": "In our tests on 40 insulators, half of 110 measured Raman lines were met within 1.4%, and nine in ten within 7%; none of those crystals had an imaginary mode at Γ."}, "notes": ["Strongest means of largest area. Widths aren't calculated, and a narrow line may stand taller.", "Only a few kinds of bond are examined in naming a mode's motion, so it may also stretch others.", "The remaining notes are on the crystal's structure and ground state.", "The gap in r²SCAN is typically 20 to 30% too narrow, by our tests."], "caution": "Some of these results are doubtful; see the notes after them.", "structure": {"cell": {"a": 6.017, "c": 9.812}, "sites": [["Sr", "2b", "1/3", "2/3", 0], ["Y", "2b", "1/3", "2/3", 0.3696], ["Si", "2a", 0, 0, 0.4463], ["Si", "6c", 0.1738, 0.8262, 0.6791], ["N", "2a", 0, 0, 0.2556], ["N", "6c", 0.1527, 0.8473, 0.5065], ["N", "6c", 0.4882, 0.5118, 0.7309]], "relaxed_in": "r²SCAN", "starting_structure": "a calculated one from the Materials Project"}, "values": {"lines_allowed_by_symmetry": 34, "strongest_line_cm-1": null, "strongest_line_percent_of_area": null, "strongest_line_efficiency_1e-9_per_cm_per_sr": null, "total_efficiency_1e-9_per_cm_per_sr": null, "lines": [{"frequency_cm-1": 88, "symmetry": "E2", "area_percent_of_strongest": null, "kinetic_energy_and_motion": "Sr 95%"}, {"frequency_cm-1": 105, "symmetry": "E1", "area_percent_of_strongest": null, "kinetic_energy_and_motion": "Sr 76%"}, {"frequency_cm-1": 117, "symmetry": "A1", "area_percent_of_strongest": null, "kinetic_energy_and_motion": "Sr 76%"}, {"frequency_cm-1": 136, "symmetry": "E2", "area_percent_of_strongest": null, "kinetic_energy_and_motion": "Y 43%, N 35%, Si 22%"}, {"frequency_cm-1": 178, "symmetry": "E2", "area_percent_of_strongest": null, "kinetic_energy_and_motion": "Si 36%, N 32%, Y 30%"}, {"frequency_cm-1": 191, "symmetry": "E1", "area_percent_of_strongest": null, "kinetic_energy_and_motion": "N 58%, Y 24%, Si 18%"}, {"frequency_cm-1": 225, "symmetry": "E1", "area_percent_of_strongest": null, "kinetic_energy_and_motion": "N 46%, Y 42%"}, {"frequency_cm-1": 241, "symmetry": "A1", "area_percent_of_strongest": null, "kinetic_energy_and_motion": "Y 71%, Si 15%"}, {"frequency_cm-1": 256, "symmetry": "E2", "area_percent_of_strongest": null, "kinetic_energy_and_motion": "N 71%"}, {"frequency_cm-1": 291, "symmetry": "E2", "area_percent_of_strongest": null, "kinetic_energy_and_motion": "Si 68%, N 28%"}, {"frequency_cm-1": 333, "symmetry": "E1", "area_percent_of_strongest": null, "kinetic_energy_and_motion": "Si 81%, N 19%"}, {"frequency_cm-1": 390, "symmetry": "E2", "area_percent_of_strongest": null, "kinetic_energy_and_motion": "N 56%, Si 43%"}, {"frequency_cm-1": 401, "symmetry": "E1", "area_percent_of_strongest": null, "kinetic_energy_and_motion": "N 66%, Si 31%"}, {"frequency_cm-1": 439, "symmetry": "A1", "area_percent_of_strongest": null, "kinetic_energy_and_motion": "N 66%, Si 34%"}, {"frequency_cm-1": 445, "symmetry": "E1", "area_percent_of_strongest": null, "kinetic_energy_and_motion": "N 50%, Si 49%"}, {"frequency_cm-1": 449, "symmetry": "E2", "area_percent_of_strongest": null, "kinetic_energy_and_motion": "N 52%, Si 43%"}, {"frequency_cm-1": 505, "symmetry": "E1", "area_percent_of_strongest": null, "kinetic_energy_and_motion": "N 65%, Si 33%"}, {"frequency_cm-1": 529, "symmetry": "E2", "area_percent_of_strongest": null, "kinetic_energy_and_motion": "N 69%, Si 30%"}, {"frequency_cm-1": 543, "symmetry": "E2", "area_percent_of_strongest": null, "kinetic_energy_and_motion": "N 84%"}, {"frequency_cm-1": 572, "symmetry": "A1", "area_percent_of_strongest": null, "kinetic_energy_and_motion": "Si 75%, N 23%"}, {"frequency_cm-1": 577, "symmetry": "E1", "area_percent_of_strongest": null, "kinetic_energy_and_motion": "N 80%, Si 19%"}, {"frequency_cm-1": 600, "symmetry": "A1", "area_percent_of_strongest": null, "kinetic_energy_and_motion": "Si 73%, N 27%; stretches Si–N"}, {"frequency_cm-1": 679, "symmetry": "A1", "area_percent_of_strongest": null, "kinetic_energy_and_motion": "N 80%, Si 20%; stretches Si–N"}, {"frequency_cm-1": 752, "symmetry": "E1", "area_percent_of_strongest": null, "kinetic_energy_and_motion": "N 73%, Si 27%; stretches Si–N"}, {"frequency_cm-1": 763, "symmetry": "E2", "area_percent_of_strongest": null, "kinetic_energy_and_motion": "N 63%, Si 37%; stretches Si–N"}, {"frequency_cm-1": 797, "symmetry": "A1", "area_percent_of_strongest": null, "kinetic_energy_and_motion": "N 74%, Si 26%; stretches Si–N"}, {"frequency_cm-1": 805, "symmetry": "E1", "area_percent_of_strongest": null, "kinetic_energy_and_motion": "Si 50%, N 50%; stretches Si–N"}, {"frequency_cm-1": 815, "symmetry": "A1", "area_percent_of_strongest": null, "kinetic_energy_and_motion": "N 95%"}, {"frequency_cm-1": 815, "symmetry": "E2", "area_percent_of_strongest": null, "kinetic_energy_and_motion": "N 51%, Si 49%; stretches Si–N"}, {"frequency_cm-1": 905, "symmetry": "E2", "area_percent_of_strongest": null, "kinetic_energy_and_motion": "N 78%, Si 22%; stretches Si–N"}, {"frequency_cm-1": 918, "symmetry": "E1", "area_percent_of_strongest": null, "kinetic_energy_and_motion": "N 79%, Si 21%; stretches Si–N"}, {"frequency_cm-1": 966, "symmetry": "E2", "area_percent_of_strongest": null, "kinetic_energy_and_motion": "N 79%, Si 21%; stretches Si–N"}, {"frequency_cm-1": 968, "symmetry": "E1", "area_percent_of_strongest": null, "kinetic_energy_and_motion": "N 77%, Si 23%; stretches Si–N"}, {"frequency_cm-1": 999, "symmetry": "A1", "area_percent_of_strongest": null, "kinetic_energy_and_motion": "N 86%; stretches Si–N"}], "optical_modes_by_where_symmetry_allows_them": {"Raman": "13E2", "Raman and infrared": "9A1 + 12E1", "neither Raman nor infrared": "3A2 + 10B1 + 3B2"}, "mean_electronic_permittivity": 4.71}, "ground_state": {"method": "r²SCAN", "program": "dft", "energy_above_hull_meV_per_atom": 0, "magnetic_order": "none"}, "notes_on_the_results": {"notes": ["By the unsettled areas, the line of largest area, at 815 cm⁻¹ and of symmetry A1, has an efficiency of 54.2 × 10⁻⁹ per cm and steradian, and 28% of the area of all the transverse lines. Together, they have 196 × 10⁻⁹ per cm and steradian.", "No strongest line or area counts as a value, since the structure is unstable as calculated.", "In the vibration at 815 cm⁻¹, with the largest move of an atom taken as 0.1 Å, the first-order changes of length include −0.07 to +0.09 Å for Si–N (1.70 to 1.96 Å long, and changing most at 1.87) and +0.09 to +0.10 Å for Y–N (2.30 to 2.31 Å long).", "For the three strongest lines by the unsettled areas, the sites with at least 15% of the kinetic energy are: N2 (47%) and N3 (40%) in the A1 line at 815 cm⁻¹; Si2 (40%) and Si1 (35%) in the A1 line at 572 cm⁻¹; N2 (51%), N3 (21%) and Si2 (16%) in the E1 line at 752 cm⁻¹. An element's sites are numbered in the structure's order.", "An imaginary frequency means that in r²SCAN the crystal would distort along that vibration. Moving the atoms along the vibration at 56i cm⁻¹ would lower the space group to P31c.", "Polar modes are given at their transverse frequencies, with only the Raman area that is scattered within about 15 cm⁻¹ of those. Their longitudinal and oblique waves scatter at other frequencies, up to 1074 cm⁻¹, and are left out of the lines, the total and the shares.", "An imaginary mode, B2 at 56i cm⁻¹, isn't Raman-active, and so isn't among the lines.", "Its harmonic spectrum, by frozen waves, has a mode of 56i cm⁻¹ at Γ, so the crystal may distort at 0 K, and all of this is for the undistorted structure."]}, "run_times": {"this_property": ["r²SCAN DFPT Γ-point phonons, permittivity and Born charges with their ground state (26 atoms, 48 k-points, further k-points of its own for the field's response): 66 s on 16 vCPUs (AMD EPYC).", "r²SCAN DFPT Raman tensors and χ⁽²⁾ with their ground state (26 atoms, 18 k-points, 144-point k-mesh for the density and further k-points of its own for the field's response): 70 s on 16 vCPUs (AMD EPYC).", "Together these used 36 vCPU-minutes."]}}